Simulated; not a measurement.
{"formula": "Zr2Ni12P7", "space_group": "P-6", "property": "electric field gradients and quadrupole couplings", "method": {"name": "r²SCAN", "program": "our DFT code", "known_error": "In our tests on 74 crystals, 83 quadrupole couplings of various elements lay typically 10% from the measured ones, and within 25% four times in five, though small ones can be far off."}, "notes": ["The gradients are for atoms at rest. Vzz is the tensor's principal value of largest size. A coupling is the size of eQVzz/h, for the isotope's tabulated quadrupole moment Q (Stone, IAEA, INDC(NDS)-0833, 2021). A site's number counts its element's sites in the structure's order.", "The gradient at Ni1, Ni2, Ni3 and Ni4 is less sure than the known error says. In our repeats of gradients over 0.3 × 10²¹ V/m² that passed our other checks, our DFT code's and VASP's sizes differed by over a quarter at 17 of 48 sites of Ni and 12 of 44 of Ir, against 4% of all others."], "caution": "Some of these results are doubtful; see the notes after them.", "values": {"sites": {"Zr1": {"Vzz_1e21_V_per_m2": -0.71, "asymmetry": 0.0, "isotope": "91Zr", "quadrupole_coupling_size_MHz": 3.03, "highest_NQR_line_MHz": 0.91}, "Zr2": {"Vzz_1e21_V_per_m2": -1.13, "asymmetry": 0.0, "isotope": "91Zr", "quadrupole_coupling_size_MHz": 4.8, "highest_NQR_line_MHz": 1.44}, "Ni1": {"Vzz_1e21_V_per_m2": 2.41, "asymmetry": 0.59, "Vzz_axis": "at right angles to c", "isotope": "61Ni", "quadrupole_coupling_size_MHz": 9.44, "highest_NQR_line_MHz": 4.99}, "Ni2": {"Vzz_1e21_V_per_m2": -1.42, "asymmetry": 0.56, "Vzz_axis": "at right angles to c", "isotope": "61Ni", "quadrupole_coupling_size_MHz": 5.55, "highest_NQR_line_MHz": 2.91}, "Ni3": {"Vzz_1e21_V_per_m2": 1.85, "asymmetry": 0.87, "Vzz_axis": "at right angles to c", "isotope": "61Ni", "quadrupole_coupling_size_MHz": 7.26, "highest_NQR_line_MHz": 4.06}, "Ni4": {"Vzz_1e21_V_per_m2": -1.31, "asymmetry": 0.78, "Vzz_axis": "at right angles to c", "isotope": "61Ni", "quadrupole_coupling_size_MHz": 5.14, "highest_NQR_line_MHz": 2.82}, "P1": {"Vzz_1e21_V_per_m2": 4.22, "asymmetry": 0.0}, "P2": {"Vzz_1e21_V_per_m2": 1.9, "asymmetry": 0.91}, "P3": {"Vzz_1e21_V_per_m2": 1.1, "asymmetry": 0.23}}}, "structure": {"cell": {"a": 8.934, "c": 3.571}, "sites": [["Zr", "1a", 0, 0, 0], ["Zr", "1d", "1/3", "2/3", 0.5], ["Ni", "3j", 0.1001, 0.395, 0], ["Ni", "3j", 0.3903, 0.214, 0], ["Ni", "3k", 0.0539, 0.7685, 0.5], ["Ni", "3k", 0.5392, 0.1144, 0.5], ["P", "1e", "2/3", "1/3", 0], ["P", "3j", 0.0791, 0.6276, 0], ["P", "3k", 0.2568, 0.0422, 0.5]], "relaxed_in": "r²SCAN", "starting_structure": "a measured one from the Crystallography Open Database"}, "ground_state": {"method": "r²SCAN", "program": "our DFT code", "energy_above_hull_meV_per_atom": 1, "magnetic_order": "none"}, "notes_on_the_results": {"notes": ["By Löwdin's projections, Ni1's d orbitals hold 8.91 electrons, and dxy + dx²−y² − (dxz + dyz)/2 − dz² is +0.09, with z along the axis of Vzz; Ni2's d orbitals hold 8.90 electrons, and dxy + dx²−y² − (dxz + dyz)/2 − dz² is −0.02, with z along the axis of Vzz; Ni3's d orbitals hold 8.91 electrons, and dxy + dx²−y² − (dxz + dyz)/2 − dz² is +0.06, with z along the axis of Vzz. These counts move charge from anions to cations, so they compare only between sites with like neighbours, and to about 0.03 electron. A positive imbalance makes Vzz more positive, but uneven p orbitals, which aren't counted, often outweigh it.", "At Zr1, Zr2, P1, P2 and P3, a coarser mesh of k-points may change the gradient by up to a quarter, or by 0.04 × 10²¹ V/m² where it is small.", "Where the asymmetry is near 1, Vzz's sign and axis say little."]}, "run_times": {"this_property": ["Our DFT code, r²SCAN single point with electric field gradients, 2 runs (21 atoms): 35 s (504 k-points) and 44 s (882 k-points) on 16 vCPUs (AMD EPYC).", "Our DFT code, r²SCAN single point (21 atoms, 504 k-points): 40 s on 16 vCPUs (AMD EPYC).", "Together these used 32 vCPU-minutes."]}}